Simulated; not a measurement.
{"formula": "Mg14ZnGa", "space_group": "Amm2", "property": "plasma frequency and Fermi velocity", "method": {"name": "r²SCAN", "program": "The DFT code and BoltzTraP2 26.3.1", "known_error": "In our tests on 28 metals, its plasma frequencies missed the measured ones by 13% in the median and were mostly too high, most of all in the magnets Fe and FeSn, at 1.7 and 2.6 times the measured."}, "notes": ["BoltzTraP2 interpolated the bands from 5211 irreducible k-points. The sums over the Fermi surface are at 300 K, without spin–orbit coupling. The plasma frequency is Drude's, unscreened. All electrons are taken to have one mean free path λ, which isn't calculated. Correlations that make electrons heavier are left out."], "values": {"plasma_frequency_eV": 5.7, "rms_fermi_velocity_1e5_m_per_s": 8.68, "resistivity_times_mean_free_path_1e-16_ohm_m2": 13.9, "lowest_plasma_frequency_eV": 5.61, "highest_plasma_frequency_eV": 5.83, "resistivity_times_mean_free_path_along_best_axis_1e-16_ohm_m2": 13.2, "resistivity_times_mean_free_path_along_worst_axis_1e-16_ohm_m2": 14.3}, "structure": {"cell": {"a": 10.015, "b": 6.351, "c": 10.766}, "sites": [["Mg", "2a", 0, 0, 0], ["Mg", "2a", 0, 0, 0.5001], ["Mg", "4c", 0.2517, 0, 0.1699], ["Mg", "4c", 0.2527, 0, 0.6694], ["Mg", "4d", 0, 0.2499, 0.7532], ["Mg", "4e", 0.5, 0.2499, 0.7443], ["Mg", "8f", 0.2656, 0.2487, 0.4234], ["Zn", "2b", 0.5, 0, 0.5045], ["Ga", "2b", 0.5, 0, 0.0031]], "relaxed_in": "r²SCAN", "starting_structure": "a calculated one from the Alexandria database"}, "ground_state": {"method": "r²SCAN", "program": "dft", "energy_above_hull_meV_per_atom": 39, "magnetic_order": "none"}, "notes_on_the_results": {"notes": ["The plasma frequency is 5.83 eV along c, 5.66 along b and 5.61 along a, with a root mean square of 5.70. On their own k-mesh, these sums have 0.35 states per eV and atom at the Fermi level.", "The resistivity times λ is 13.2 × 10⁻¹⁶ Ω m² along c, 14.3 along a and 14.3 along b, with a harmonic mean of 13.9."]}, "run_times": {"this_property": ["r²SCAN single point with band energies, 13 runs (16 atoms, 144 k-points): from 15 s (bands at 52 k-points) to 2.8 min (bands at 1,799 k-points) on 16 vCPUs (AMD EPYC), summing to 15 min.", "BoltzTraP2, band interpolation and Boltzmann transport, 5 runs (16 atoms, 10 bands): from 7 s (52 irreducible k-points) to 26 s (1,799 irreducible k-points) on 4 vCPUs (AMD EPYC), summing to 66 s.", "BoltzTraP2, band interpolation and Boltzmann transport (16 atoms, 10 bands, 5,211 irreducible k-points): 1.7 min on 32 vCPUs (AMD EPYC).", "Together these used 5.0 vCPU-hours."]}}